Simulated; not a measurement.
{"formula": "GdCuOS", "space_group": "P4/nmm", "property": "band gap", "method": {"name": "HSE06, without phonons or spin–orbit coupling", "program": "dft", "known_error": "In our tests on 80 compounds of Cu or Ag, HSE06 missed the measured gap by 0.35 eV on average, and was usually too narrow."}, "notes": ["HSE06 with spin–orbit coupling isn't set up here for magnets.", "The remaining notes are on the crystal's structure and ground state.", "r²SCAN can choose the wrong magnetic order, or give one to a crystal that really has none."], "structure": {"origin_choice": 2, "cell": {"a": 3.843, "c": 8.378}, "sites": [["Gd", "2c", 0.25, 0.25, 0.3589], ["Cu", "2a", 0.75, 0.25, 0], ["O", "2b", 0.75, 0.25, 0.5], ["S", "2c", 0.25, 0.25, 0.8294]], "relaxed_in": "r²SCAN", "starting_structure": "a calculated one from the Open Quantum Materials Database"}, "values": {"band_gap_eV": 2.76, "gap_type": "direct", "valence_top_at": "Γ", "conduction_bottom_at": "Γ", "least_direct_gap_eV": 2.76, "band_gap_with_spin_orbit_eV": null}, "ground_state": {"method": "r²SCAN", "program": "dft", "energy_above_hull_meV_per_atom": 17, "band_gap_eV": 1.98, "magnetic_order": "antiferromagnetic"}, "run_times": {"this_property": ["HSE06 single point with band energies (8 atoms, 64 k-points, bands at 1 k-point, spin-polarised): 24 s on 16 vCPUs (Intel Xeon)."]}}